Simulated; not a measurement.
{"formula": "HfZrInC", "space_group": "P-3m1", "property": "electric field gradients and quadrupole couplings", "method": {"name": "r²SCAN", "program": "dft", "known_error": "In our tests on 74 crystals, 83 quadrupole couplings of various elements lay typically 10% from the measured ones, and within 25% four times in five, though small ones can be far off."}, "notes": ["The gradients are for atoms at rest. Vzz is the tensor's principal value of largest size. A coupling is the size of eQVzz/h, for the isotope's tabulated quadrupole moment Q (Stone, IAEA, INDC(NDS)-0833, 2021). A site's number counts its element's sites in the structure's order.", "Spin–orbit coupling is left out, which can move the gradients at and beside Hf and In. In our tests it moved some heavy elements' by next to nothing, and Bi's in Bi₂Se₃ by over half."], "caution": "Some of these results are doubtful; see the notes after them.", "values": {"sites": {"Hf": {"Vzz_1e21_V_per_m2": 10.9, "asymmetry": 0.0, "isotope": "177Hf", "quadrupole_coupling_size_MHz": 885, "highest_NQR_line_MHz": 190}, "Zr": {"Vzz_1e21_V_per_m2": 4.89, "asymmetry": 0.0, "isotope": "91Zr", "quadrupole_coupling_size_MHz": 20.8, "highest_NQR_line_MHz": 6.25}, "In": {"Vzz_1e21_V_per_m2": -26.6, "asymmetry": 0.0, "Vzz_axis": "along c", "isotope": "115In", "quadrupole_coupling_size_MHz": 497, "highest_NQR_line_MHz": 82.8}, "C1": {"Vzz_1e21_V_per_m2": 0.19, "asymmetry": 0.0}, "C2": {"Vzz_1e21_V_per_m2": 0.22, "asymmetry": 0.0}}}, "structure": {"cell": {"a": 3.338, "c": 14.918}, "sites": [["Hf", "2d", "1/3", "2/3", 0.0812], ["Zr", "2d", "1/3", "2/3", 0.4167], ["In", "2d", "1/3", "2/3", 0.7524], ["C", "1a", 0, 0, 0], ["C", "1b", 0, 0, 0.5]], "relaxed_in": "r²SCAN", "starting_structure": "a calculated one from the Open Quantum Materials Database"}, "ground_state": {"method": "r²SCAN", "program": "dft", "energy_above_hull_meV_per_atom": 2, "magnetic_order": "none"}, "notes_on_the_results": {"notes": ["By Löwdin's projections, In's p orbital along the axis of Vzz holds 1.07 electrons, and the two across it 0.63 each on average. These counts move charge from anions to cations, so they compare only between sites with like neighbours, and to about 0.03 electron. In our tests such counts followed large changes of a gradient, but not always those of about 10%.", "At Hf, Zr, C1 and C2, a coarser mesh of k-points may change the gradient by up to a quarter, or by 0.04 × 10²¹ V/m² where it is small."]}, "run_times": {"this_property": ["r²SCAN single point with electric field gradients, 2 runs (8 atoms): 11 s (1,805 k-points) and 17 s (3,042 k-points) on 16 vCPUs (Intel Xeon).", "r²SCAN single point (8 atoms, 900 k-points): 40 s on 4 vCPUs (Intel Xeon).", "Together these used 10 vCPU-minutes."]}}